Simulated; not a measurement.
{"formula": "Mg3(PO4)2", "space_group": "P2_1/c", "property": "vacancy", "of": {"defect": "Mg vacancy", "site": ["Mg", "2a", 0, 0, 0], "charge": 0}, "method": {"name": "r²SCAN supercell, relaxed in a fixed cell", "program": "dft", "known_error": "In 25 pure metals the vacancy's energy was 0.3 eV from the measured one on average and up to 1.1 eV off, and five vacancies other than O's in compounds with a gap were 0.2 to 1.1 eV too low; no alloy or metallic compound was checked, and of magnetic compounds only two oxides, whose O vacancies were 0.3 and 0.9 eV too high."}, "notes": ["It is in a supercell of 104 atoms that repeats every 11.2 Å.", "In the compound the chemical potential of Mg is at most its element's, and wherever it is lower, the vacancy costs less by as much.", "Only the neutral defect was calculated, though in a crystal with a gap a charged one may cost less.", "An element's sites are numbered in the order in which the structure lists them.", "The remaining notes are on the crystal's structure and ground state.", "The gap in r²SCAN is typically 20 to 30% too narrow, by our tests."], "caution": "Some of these results are doubtful; see the notes after them.", "structure": {"cell": {"a": 5.899, "b": 4.735, "c": 10.198, "beta": 90.6}, "sites": [["Mg", "2a", 0, 0, 0], ["Mg", "4e", 0.2614, 0.0121, 0.7228], ["P", "4e", 0.2444, 0.5756, 0.903], ["O", "4e", 0.033, 0.7306, 0.8384], ["O", "4e", 0.2249, 0.2454, 0.3957], ["O", "4e", 0.2437, 0.6876, 0.0445], ["O", "4e", 0.442, 0.6911, 0.8231]], "relaxed_in": "r²SCAN", "starting_structure": "a calculated one from the Materials Project"}, "values": {"formation_energy_with_its_atom_put_in_its_element_eV": 9.69, "the_same_with_no_atom_moved_eV": 10.1, "element_as": "hcp Mg (space group P6_3/mmc)", "change_of_net_moment_muB": 2.0}, "ground_state": {"method": "r²SCAN", "program": "dft", "energy_above_hull_meV_per_atom": 0, "magnetic_order": "none"}, "notes_on_the_results": {"notes": ["Of the sites that DFT relaxed, the cheapest is Mg1.", "Relaxing moves the nearest atoms: 6 O by 0.01 to 0.14 Å outwards.", "The crystal's gap in r²SCAN is 6.17 eV, and the vacancy leaves 2.0 empty states in it, about 0.4 eV above the valence band.", "Many real oxides, nitrides and halides trap a hole on one or two anions beside a cation's vacancy, and a functional without exact exchange tends to spread it. So such a vacancy's empty levels may lie much deeper in the gap, and nothing here shows that it is a shallow acceptor.", "A learned potential (PET-OMat) gave DFT its first guesses, and found no other low minimum by pushing the atoms around this vacancy. Four further starting structures for DFT, on one of the sites, had a new bond between two of the vacancy's anions. Those gave no clearly lower form. Also relaxed: Mg2, 1.21 eV higher (its largest move is O's 0.25 Å)."]}, "run_times": {"this_property": ["The learned potential PET-OMat, relaxations of a supercell with a vacancy (103 atoms, 2 defect positions): 1.9 min on 16 vCPUs (AMD EPYC).", "r²SCAN relaxation in a fixed cell, 13 runs (5 k-points): from 23 s (104 atoms, 6 steps) to 97 s (103 atoms, spin-polarised, 7 steps) on 16 vCPUs (Intel Xeon), summing to 13 min.", "r²SCAN single point, 28 runs: from 20 s (26 atoms, 64 k-points) to 83 s (103 atoms, 5 k-points, spin-polarised) on 16 vCPUs (Intel Xeon), summing to 22 min.", "r²SCAN single point (26 atoms, 20 k-points): 14 s on 4 vCPUs (Intel Xeon).", "Together these used 9.9 vCPU-hours.", "Its runs, timed or not, include those on the perfect crystal, but not any shared ones behind its element's energy."]}}